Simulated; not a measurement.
{"formula": "Ge(SeO3)2", "space_group": "P2_1/c", "property": "vacancy", "of": {"defect": "Ge vacancy", "charge": 0}, "method": {"name": "r²SCAN supercell, relaxed in a fixed cell", "program": "dft", "known_error": "In 25 pure metals the vacancy's energy was 0.3 eV from the measured one on average and up to 1.1 eV off, and five vacancies other than O's in compounds with a gap were 0.2 to 1.1 eV too low; no alloy or metallic compound was checked, and of magnetic compounds only two oxides, whose O vacancies were 0.3 and 0.9 eV too high."}, "notes": ["Only the neutral defect was calculated, though in a crystal with a gap a charged one may cost less.", "The remaining notes are on the crystal's structure and ground state.", "The gap in r²SCAN is typically 20 to 30% too narrow, by our tests."], "values": {"formation_energy_with_its_atom_put_in_its_element_eV": null, "element_as": null, "change_of_net_moment_muB": null}, "structure": {"cell": {"a": 5.067, "b": 6.879, "c": 8.83, "beta": 124.1}, "sites": [["Ge", "2a", 0, 0, 0], ["Se", "4e", 0.3106, 0.1727, 0.7964], ["O", "4e", 0.1951, 0.0891, 0.242], ["O", "4e", 0.2882, 0.7128, 0.5872], ["O", "4e", 0.2839, 0.1604, 0.9828]], "relaxed_in": "r²SCAN", "starting_structure": "a calculated one from the Materials Project"}, "ground_state": {"method": "r²SCAN", "program": "dft", "energy_above_hull_meV_per_atom": 0, "magnetic_order": "none"}, "notes_on_the_results": {"notes": ["Its energy isn't settled. Of the 43 atoms over 5.0 Å away, it moves 2 by more than the 0.5 Å that is allowed. The largest such move is O's 0.65 Å, so the supercell may be too small for it, or the crystal unstable. With the atom put back, the supercell doesn't return to the crystal's state, but stays 0.96 eV above it. In a supercell of 72 atoms that repeats every 10.1 Å, the calculation gave 9.85 eV for the vacancy, against Ge (space group Fd-3m). Relaxed again without the vacancy, the supercell stays 0.96 eV above the undistorted crystal, so the vacancy is set against the undistorted one, with only 0.05 eV taken off for that. A lone vacancy's energy in this crystal may be very different, so nothing here counts as a value. A learned potential (PET-OMat) gave DFT its first guess. Nine further starting structures for DFT had a new bond or two between the vacancy's anions, or one anion moved into the empty site. Those gave no clearly lower form."]}, "run_times": {"this_property": ["The learned potential PET-OMat, relaxations of a supercell with a vacancy (71 atoms, 1 defect position): 1.9 min on 16 vCPUs (AMD EPYC).", "r²SCAN relaxation in a fixed cell, 17 runs (8 k-points): from 50 s (71 atoms, 13 steps) to 2.8 min (71 atoms, spin-polarised, 16 steps) on 16 vCPUs (AMD EPYC), summing to 30 min.", "r²SCAN single point, 29 runs: from 19 s (71 atoms, 8 k-points) to 58 s (71 atoms, 8 k-points, spin-polarised) on 16 vCPUs (AMD EPYC), summing to 19 min.", "r²SCAN single point, 2 runs (18 atoms): 10 s (32 k-points) and 15 s (72 k-points) on 4 vCPUs (AMD EPYC).", "Together these used 14 vCPU-hours.", "Its runs, timed or not, include those on the perfect crystal, but not any shared ones behind its element's energy."]}}